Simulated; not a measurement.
{"formula": "InSbTe3", "space_group": "R3m", "property": "one free layer's structure and bands, and the energy to peel it off the crystal", "method": {"name": "r²SCAN+rVV10, with HSE06 for the gap that is marked so", "program": "dft", "known_error": "In our tests its exfoliation energies lay within the wide scatter of measurements for three crystals and 35% under the one measurement for a fourth, the gaps of 11 monolayers were on average a fifth narrower than tunnelling spectra give on a substrate (which itself narrows them), and the ionisation energies of three dichalcogenides were within 0.15 eV of the usual values on a substrate, so that with the narrow gaps their affinities came out 0.4 to 0.6 eV too large, while wide-gap BN's ionisation energy was 1.5 eV too small. Those tests were all without HSE06."}, "notes": ["A layer's two faces differ, and the crystal's layers all point one way, so the free layer's energy includes that of the field across it, which the crystal lacks.", "The layer is polar, so its ionisation energies and affinities are for its lower face and then its upper one, by the heights in its structure.", "The layer's other figures leave out spin–orbit coupling.", "The shortest contact between the crystal's layers is Te–Te.", "The layer was relaxed with about 14 Å of vacuum between its images, keeping its symmetry, and wasn't tested for distortions or unstable vibrations. Its cell is converged to about 0.3% by its stress, with any steps made between relaxations in fixed cells.", "The space group and the ground state are the bulk crystal's, as are the sizes of the errors in the later notes, though their warnings about the method hold for the layer too.", "The remaining notes are on the crystal's structure and ground state.", "Without spin–orbit coupling, a narrow gap in r²SCAN+rVV10 of a compound of Sb, Te, Hg or Tl can be too wide as well as too narrow.", "With spin–orbit coupling a gap in r²SCAN+rVV10 is usually too narrow, so it needn't be nearer the real one than the gap without."], "caution": "Some of these results are doubtful; see the notes after them.", "structure": {"free_layer": {"layer_group_in_its_standard_setting": "p3m1", "cell": {"a": 4.262, "b": 4.262, "gamma": 120.0}, "columns": ["element", "x", "y", "height_Å"], "atoms": [["In", 0.0, 0.0, 2.074], ["Sb", 0.3333, 0.6667, -1.861], ["Te", 0.0, 0.0, -3.549], ["Te", 0.6667, 0.3333, 0.119], ["Te", 0.3333, 0.6667, 3.549]], "relaxed_in": "r²SCAN+rVV10"}, "bulk_crystal": {"cell": {"a": 4.277, "c": 30.42}, "sites": [["In", "3a", 0, 0, 0], ["Sb", "3a", 0, 0, 0.205], ["Te", "3a", 0, 0, 0.3826], ["Te", "3a", 0, 0, 0.604], ["Te", "3a", 0, 0, 0.8165]], "relaxed_in": "r²SCAN+rVV10", "starting_structure": "a calculated one, made by putting other elements into a structure from the Materials Project or the Crystallography Open Database and relaxing it with the learned potential PET-OMat"}}, "values": {"exfoliation_energy_meV_per_Å2": 19.4, "exfoliation_energy_meV_per_atom": 62, "layer_band_gap_eV": 0.45, "layer_gap_is_direct": false, "layer_least_direct_gap_eV": 1.16, "layer_valence_top_at": "a point 0.3 of the way from Γ to K", "layer_conduction_bottom_at": "M", "layer_band_gap_hse06_eV": 0.66, "layer_band_gap_with_spin_orbit_eV": 0.4, "layer_ionisation_energy_eV": [4.98, 5.45], "layer_electron_affinity_eV": [4.52, 5.0], "layer_step_in_vacuum_level_eV": 0.47, "layer_magnetic_order": "none", "layer_thickness_between_outermost_nuclei_Å": 7.1, "layer_strain_when_freed_percent": -0.4, "layer_spacing_in_the_crystal_Å": 10.14, "shortest_contact_between_layers_Å": 3.93}, "ground_state": {"method": "r²SCAN+rVV10", "program": "dft", "energy_above_hull_meV_per_atom": 12, "magnetic_order": "none"}, "notes_on_the_results": {"notes": ["Where the edges lie is less sure than the gap, since other valleys may come close.", "In HSE06, by the DFT code, at the same positions and without spin–orbit coupling or a dipole correction, the layer's gap is 0.66 eV, indirect by 0.71 eV. The crystal's gap in HSE06 is 0.30 eV.", "In the DFT code's r²SCAN+rVV10, with no dipole correction, the layer's gap is 0.40 eV with spin–orbit coupling and 0.45 eV without."]}, "run_times": {"this_property": ["r²SCAN+rVV10 single point, 8 runs (5 atoms): from 7 s to 42 s (both of those: 256 k-points) on 4 vCPUs, summing to 2.8 min.", "r²SCAN+rVV10 relaxation in a fixed cell, 3 runs (5 atoms, 64 k-points, cell with vacuum): from 55 s (3 steps) to 79 s (5 steps) on 4 vCPUs (Intel Xeon), summing to 3.2 min.", "r²SCAN+rVV10 single point with band energies, 6 runs (5 atoms, 64 k-points, cell with vacuum): from 23 s to 64 s (both of those: bands at 69 k-points) on 4 vCPUs, summing to 3.9 min.", "HSE06 single point with band energies, 3 runs (5 atoms): from 43 s (100 k-points, bands at 3 k-points) to 2.6 min (98 k-points, bands at 7 k-points, cell with vacuum) on 16 vCPUs (AMD EPYC), summing to 4.5 min.", "r²SCAN+rVV10+SOC single point with band energies (5 atoms, 36 k-points, bands at 12 k-points, cell with vacuum): 23 s on 16 vCPUs (AMD EPYC).", "Together these used 2.0 vCPU-hours."]}}